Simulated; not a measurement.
{"formula": "Ag2HgSiTeS3", "space_group": "Cm", "property": "orbital make-up of the electronic states", "method": {"name": "r²SCAN+rVV10, with Löwdin's projections of the states", "program": "our DFT code", "known_error": "In our tests on 61 crystals, our DFT code and VASP agreed within 0.05 eV on a centre and 1 point on a share nine times in ten, but another choice of orbitals often changes a share by 10 to 60% of itself, and typically moves a centre by 0.1 eV, or by 0.3 for an early metal's d and 0.7 for a metal's p."}, "notes": ["Our DFT code projects the states on free atoms' orbitals, made orthogonal by Löwdin's method, and our own script averages over energy, so counts and shares are approximate.", "A shell's centre is the mean energy of the middle 80% of its filled states, over all its element's atoms, and its marks are the means around their 10% and 90% points. Its count includes its share of the bonds, so a formally empty shell has one too.", "Energies are from the valence-band top, and states are counted down to −12 eV, or −17 for Hg 5d, Si 3p, Te 5s, Te 5p and S 3p. A shell may have gaps between its marks, so its centre is a mean and needn't be a level. Weight in a distant band can pull a mark far out, and the centre too.", "The shares of the highest filled and the lowest empty state are means over any states that are degenerate with them. Those within 0.3 eV can differ, since a flatter band nearby can outweigh that state.", "These states are calculated without spin–orbit coupling, which would split Hg 5d and Te 5p.", "The remaining notes are on the crystal's structure and ground state.", "r²SCAN+rVV10 puts Cu's and Ag's filled d levels too high, so such a compound's gap is typically 0.6 to 1.1 eV too narrow, and can close."], "caution": "Some of these results are doubtful; see the notes after them.", "structure": {"cell": {"a": 8.231, "b": 7.89, "c": 7.065, "beta": 124.13}, "sites": [["Ag", "4b", 0, 0.2003, 0], ["Hg", "2a", 0.4474, 0, 0.4881], ["Si", "2a", 0.9356, 0, 0.4558], ["Te", "2a", 0.3026, 0, 0.7521], ["S", "2a", 0.8252, 0, 0.6646], ["S", "4b", 0.3562, 0.2822, 0.2413]], "relaxed_in": "r²SCAN+rVV10", "starting_structure": "a calculated one from the Open Quantum Materials Database"}, "values": {"filled_shells": {"Ag 4d": {"electrons_per_atom": 9.8, "centre_eV": -3.71, "lower_mark_eV": -5.0, "upper_mark_eV": -1.9}, "Hg 5d": {"electrons_per_atom": 10.0, "centre_eV": -7.16, "lower_mark_eV": -7.6, "upper_mark_eV": -5.9}, "Si 3p": {"electrons_per_atom": 2.2, "centre_eV": null, "lower_mark_eV": null, "upper_mark_eV": -2.6}, "Te 5s": {"electrons_per_atom": 1.8, "centre_eV": -11.35, "lower_mark_eV": -11.8, "upper_mark_eV": -5.9}, "Te 5p": {"electrons_per_atom": 4.5, "centre_eV": -2.7, "lower_mark_eV": -5.8, "upper_mark_eV": -0.5}, "S 3p": {"electrons_per_atom": 4.8, "centre_eV": -3.66, "lower_mark_eV": -6.8, "upper_mark_eV": -1.1}}, "shares_within_0.3_eV_of_the_valence_band_top_percent": {"Te 5p": 44, "S 3p": 34, "Ag 4d": 18, "Hg 5d": 1, "Si 3p": 1, "the rest": 3}, "shares_within_0.3_eV_of_the_conduction_band_bottom_percent": {"Te 5p": 17, "S 3p": 10, "Ag 4d": 4, "Te 5s": 4, "Si 3p": 1, "Hg 5d": 1, "the rest": 65}, "shares_of_the_highest_filled_state_percent": {"Te 5p": 45, "S 3p": 35, "Ag 4d": 17, "Hg 5d": 1, "the rest": 2}, "shares_of_the_lowest_empty_state_percent": {"Te 5p": 15, "S 3p": 5, "Te 5s": 4, "Ag 4d": 4, "Si 3p": 1, "the rest": 70}}, "ground_state": {"method": "r²SCAN+rVV10", "program": "our DFT code", "energy_above_hull_meV_per_atom": 68, "magnetic_order": "none"}, "notes_on_the_results": {"notes": ["Part of Si 3p lies far down, among the s bands, which pull its lower mark down to −13.7 eV, and can pull its centre too, which comes out at −7.15 eV, so neither is given as a value.", "The rest of the states lies in shells that aren't named, such as most elements' outer s, or in no orbital, as between the atoms. At the conduction-band bottom it is so large that the named shells are a poor description. Most metals' empty p shells aren't projected on, so their neighbours' counts and shares take in part of that weight."]}, "run_times": {"this_property": ["Our DFT code, r²SCAN+rVV10 single point with density of states (8 atoms, 6×6×6 k-mesh, 11×11×11 k-mesh for the density of states): 40 s on 16 vCPUs (AMD EPYC)."]}}